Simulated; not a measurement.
{"formula": "Ti3Nb2Mo2", "space_group": "C2/m", "property": "relaxed structure and formation energy", "method": {"name": "r²SCAN", "program": "dft", "known_error": "On alloys and other crystals with few anions or none in our tests, it missed measured formation enthalpies by 0.05 eV per atom and volumes by 1.5% on average. Its competing phases and elements may have used any of our builds. Put on one zero, their energies agreed within 0.13 meV per atom in nine of ten, but about one magnetic run in fifty ended in another state."}, "notes": ["A learned potential took the relaxation's first steps, and DFT finished it. No distortion of lower symmetry was looked for, except any that an order of spins or orbitals brings, so the crystal may be unstable against one.", "The hull is built from a list of measured and predicted phases of these elements, in the same method. Most of those were relaxed by a learned potential and then loosely by DFT, which in a few left the potential's cell as it was.", "In our tests the cohesive energies of 22 transition metals missed by 0.4 eV per atom on average, and a compound carries its elements' errors in proportion.", "The states at the Fermi level are averaged over about 0.1 eV.", "A label such as Ti1 counts that element's sites, in the structure's order.", "The formation energy is relative to ω-Ti (lower in r²SCAN than its usual form), bcc Nb and bcc Mo.", "Our list of phases has no other structure of this formula, so none was compared."], "values": {"formation_energy_eV_per_atom": -0.045, "energy_above_hull_meV_per_atom": 35, "cohesive_energy_eV_per_atom": 5.5, "band_gap_eV": 0.0, "states_at_fermi_level_per_eV_per_atom": 1.11, "unenhanced_sommerfeld_coefficient_mJ_per_K2_per_mol_of_atoms": 2.62, "density_g_per_cm3": 7.4, "volume_Å3_per_atom": 16.72, "magnetic_order": "none", "dimensions_of_bonding": 3, "is_polar": false, "nearest_neighbours_Å": {"Ti–Mo": 2.7, "Nb–Mo": 2.77}, "neighbours": {"Ti1": "6 Mo (4 at 2.75 and 2 at 3.20 Å), 6 Ti (4 at 2.89 and 2 at 3.23 Å) and 2 Nb at 3.09 Å", "Ti2": "4 Mo (2 at 2.70, 1 at 3.13 and 1 at 3.41 Å), 5 Nb (2 at 2.83, 2 at 2.87 and 1 at 3.03 Å) and 5 Ti (2 at 2.89, 1 at 3.21 and 2 at 3.23 Å)", "Nb": "3 Mo (2 at 2.77 and 1 at 3.37 Å), 5 Nb (2 at 2.80, 2 at 3.23 and 1 at 3.43 Å) and 6 Ti at 2.83 to 3.09 Å", "Mo": "7 Ti (4 at 2.70 to 2.75 and 3 at 3.13 to 3.41 Å), 4 Mo (2 at 2.70 and 2 at 3.23 Å) and 3 Nb (2 at 2.77 and 1 at 3.37 Å)"}, "lowest_mixture_of_other_formulas": [{"formula": "Nb3Mo2", "space_group": "I4/mmm", "share_of_atoms": 0.476, "formation_energy_eV_per_atom": -0.117, "structure_is_from": "Alexandria"}, {"formula": "Ti2Mo", "space_group": "C2/m", "share_of_atoms": 0.286, "formation_energy_eV_per_atom": -0.087, "structure_is_by_analogy": true}, {"formula": "Ti", "share_of_atoms": 0.238}], "energy_above_that_mixture_meV_per_atom": 35}, "structure": {"cell": {"a": 10.137, "b": 3.228, "c": 7.266, "beta": 100.07}, "sites": [["Ti", "2a", 0, 0, 0], ["Ti", "4i", 0.4175, 0, 0.2906], ["Nb", "4i", 0.1457, 0, 0.4101], ["Mo", "4i", 0.2849, 0, 0.8671]], "relaxed_in": "r²SCAN", "before_relaxation": {"source": "a calculated one from the Alexandria database", "space_group": "C2/m", "cell": {"a": 10.158, "b": 3.226, "c": 7.317, "beta": 100.55}, "sites": [["Ti", "2a", 0, 0, 0], ["Ti", "4i", 0.4181, 0, 0.2888], ["Nb", "4i", 0.1451, 0, 0.4132], ["Mo", "4i", 0.2845, 0, 0.8668]]}}, "notes_on_the_results": {"notes": ["The relaxed crystal is itself among the listed phases, one from Alexandria.", "No lower state came from starting with parallel or opposed spins."]}, "run_times": {"relaxation_and_ground_state": ["The learned potential PET-MAD, first guess at the structure, which DFT may not use (7 atoms): 11 s on 4 vCPUs (Intel Xeon).", "r²SCAN single point, 17 runs (7 atoms): from 11 s (384 k-points, light settings) to 34 s (324 k-points, spin-polarised, light settings) on 4 vCPUs, summing to 6.0 min.", "r²SCAN single point, 5 runs: from 8 s (7 atoms, 800 k-points) to 30 s (14 atoms, 200 k-points, spin-polarised, light settings) on 16 vCPUs, summing to 89 s.", "r²SCAN relaxation (7 atoms, 400 k-points, 7 steps): 12 s on 16 vCPUs (AMD EPYC).", "r²SCAN single point with band energies (7 atoms, 400 k-points, bands at 482 k-points): 9 s on 16 vCPUs (AMD EPYC).", "Together these used 54 vCPU-minutes."]}}